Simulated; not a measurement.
{"formula": "Ba2La3Si7", "space_group": "P-62m", "property": "relaxed structure and formation energy", "method": {"name": "r²SCAN", "program": "dft", "known_error": "On alloys and other crystals with few anions or none in our tests, it missed measured formation enthalpies by 0.05 eV per atom and volumes by 1.5% on average. Its competing phases and elements may have used one too. Put on one zero, their energies agreed within 0.13 meV per atom in nine of ten, but about one magnetic run in fifty ended in another state."}, "notes": ["A learned potential took the relaxation's first steps, and DFT finished it. No distortion of lower symmetry was looked for, except any that an order of spins or orbitals brings, so the crystal may be unstable against one.", "The hull is built from a list of measured and predicted phases of these elements, in the same method. Most of those were relaxed by a learned potential and then loosely by DFT, which in a few left the potential's cell as it was.", "The states at the Fermi level are averaged over about 0.1 eV.", "A label such as Si1 counts that element's sites, in the structure's order.", "The formation energy is relative to bcc Ba, double hcp La and diamond Si.", "Our list of phases has no other structure of this formula, so none was compared."], "structure": {"cell": {"a": 9.318, "c": 4.158}, "sites": [["Ba", "2c", "1/3", "2/3", 0], ["La", "3g", 0.253, 0, 0.5], ["Si", "1a", 0, 0, 0], ["Si", "3f", 0.7383, 0, 0], ["Si", "3g", 0.5978, 0, 0.5]], "relaxed_in": "r²SCAN", "before_relaxation": {"source": "a calculated one, made by putting other elements into a structure from the Materials Project or the Crystallography Open Database and relaxing it with the learned potential PET-OMat", "space_group": "P-62m", "cell": {"a": 9.316, "c": 4.136}, "sites": [["Ba", "2c", "1/3", "2/3", 0], ["La", "3g", 0.2512, 0, 0.5], ["Si", "1a", 0, 0, 0], ["Si", "3f", 0.74, 0, 0], ["Si", "3g", 0.5988, 0, 0.5]]}}, "values": {"formation_energy_eV_per_atom": -0.666, "energy_above_hull_meV_per_atom": 14, "cohesive_energy_eV_per_atom": 4.71, "band_gap_eV": 0.0, "states_at_fermi_level_per_eV_per_atom": 0.52, "unenhanced_sommerfeld_coefficient_mJ_per_K2_per_mol_of_atoms": 1.22, "density_g_per_cm3": 4.72, "volume_Å3_per_atom": 26.05, "magnetic_order": "none", "dimensions_of_bonding": 3, "is_polar": false, "nearest_neighbours_Å": {"Si–Si": 2.44, "La–Si": 3.14, "Ba–Si": 3.49}, "neighbours": {"Ba": "9 Si (3 at 3.49 and 6 at 3.52 Å), 6 La at 4.11 Å and 2 Ba at 4.16 Å", "La": "9 Si at 3.14 to 3.28 Å, 4 La (2 at 4.08 and 2 at 4.16 Å) and 4 Ba at 4.11 Å", "Si1": "3 Si at 2.44 Å and 6 La at 3.14 Å", "Si2": "3 Si (1 at 2.44 and 2 at 2.46 Å), 4 La at 3.17 Å and 2 Ba at 3.49 Å", "Si3": "2 Si at 2.46 Å (116° apart), 3 La (1 at 3.21 and 2 at 3.28 Å) and 4 Ba at 3.52 Å"}, "lowest_mixture_of_other_formulas": [{"formula": "La3Si5", "space_group": "P-62c", "share_of_atoms": 0.667, "formation_energy_eV_per_atom": -0.753, "structure_is_by_analogy": true}, {"formula": "BaSi", "space_group": "Cmcm", "share_of_atoms": 0.333, "formation_energy_eV_per_atom": -0.531, "structure_is_from": "the Materials Project"}], "energy_above_that_mixture_meV_per_atom": 14}, "notes_on_the_results": {"notes": ["No lower state came from starting with parallel or opposed spins."]}, "run_times": {"relaxation_and_ground_state": ["The learned potential PET-MAD, first guess at the structure, which DFT may not use (12 atoms): 11 s on 4 vCPUs (AMD EPYC).", "r²SCAN single point, 6 runs (12 atoms): from 15 s (160 k-points, light settings) to 39 s (324 k-points) on 4 vCPUs (AMD EPYC), summing to 2.8 min.", "r²SCAN single point, 5 runs (spin-polarised, light settings): from 12 s (24 atoms, 80 k-points) to 31 s (24 atoms, 72 k-points) on 16 vCPUs (AMD EPYC), summing to 1.8 min.", "r²SCAN relaxation (12 atoms, 144 k-points, 5 steps): 15 s on 16 vCPUs (AMD EPYC).", "r²SCAN single point with band energies (12 atoms, 250 k-points, bands at 92 k-points): 22 s on 16 vCPUs (AMD EPYC).", "Together these used 51 vCPU-minutes."]}}